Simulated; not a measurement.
{"formula": "Li2LaGdF8", "space_group": "I-4", "property": "band gap", "method": {"name": "HSE06, without phonons or spin–orbit coupling", "program": "dft", "known_error": "In our tests on 19 halides to which it gave over 6 eV, HSE06 was 2 eV narrower than the measured gap on average."}, "notes": ["HSE06 with spin–orbit coupling isn't set up here for magnets.", "The remaining notes are on the crystal's structure and ground state.", "r²SCAN can choose the wrong magnetic order, or give one to a crystal that really has none."], "caution": "The crystal's structure or ground state is in some doubt; see the notes after the results.", "values": {"band_gap_eV": 9.88, "gap_type": "direct", "valence_top_at": "Γ", "conduction_bottom_at": "Γ", "least_direct_gap_eV": 9.88, "band_gap_with_spin_orbit_eV": null}, "structure": {"cell": {"a": 5.263, "c": 11.291}, "sites": [["Li", "2a", 0, 0, 0], ["Li", "2c", 0, 0.5, 0.25], ["La", "2b", 0, 0, 0.5], ["Gd", "2d", 0, 0.5, 0.75], ["F", "8g", 0.1469, 0.2758, 0.9166], ["F", "8g", 0.1635, 0.7764, 0.3258]], "relaxed_in": "r²SCAN", "starting_structure": "a calculated one from the Alexandria database"}, "ground_state": {"method": "r²SCAN", "program": "dft", "energy_above_hull_meV_per_atom": 25, "band_gap_eV": 6.59, "magnetic_order": "ferromagnetic", "kind_of_order_is_decided_in_this_method": false}, "notes_on_the_results": {"notes": ["Both edges belong to the majority spin.", "The remaining notes are on the crystal's structure and ground state.", "The magnetic order is undecided, since the lowest states are too close to rank with confidence."]}, "run_times": {"this_property": ["HSE06 single point with band energies (12 atoms, 32 k-points, bands at 5 k-points, spin-polarised): 35 s on 16 vCPUs (Intel Xeon)."]}}